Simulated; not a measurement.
{"material": "amorphous SiO₂/largely crystalline HfO₂ with an oxide layer of 75% Tb and 25% Pr", "family": "dipole layers between amorphous silica and largely crystalline hafnia", "design": {"dopant": "Pr", "codopant": "Tb", "share": 75}, "added_cations_1e14_per_cm2": {"Pr": 1.81, "Tb": 5.44}, "method": "Learned potentials made this structure. NEP89 quenched the two films, and PET-MAD relaxed them, and then, with every mass set to 25 u, melted the middle of the stack at 5000 K, held it at 3200 K for 4.5 ps, cooled it to 1400 K in 9 ps and then to 100 K, and relaxed it. r²SCAN in our DFT code at 500 eV (PAW, Γ point, dipole correction) then relaxed it for up to 12 steps, towards 0.12 eV/Å. Atoms tagged 0 stayed where the potentials put them, and those tagged 2 moved as one body. The undoped stacks' and crystalline oxides' values were calculated beforehand in our DFT code, with the same PAW files. A threshold shift is the vacuum step of a blank, which is the same stack with a layer of HfO₂, less this stack's. The learned potential is poor for open 4f shells, so it melted La in place of Pr, and only the DFT relaxation tells the two apart. There Pr is trivalent, with its 4f electrons held in the core, so their levels are left out of the gap. The learned potential is poor for open 4f shells, so it melted Y in place of Tb, and only the DFT relaxation tells the two apart. There Tb is trivalent, with its 4f electrons held in the core, so their levels are left out of the gap.", "check_against_measurements": "This method missed its check: for six elements, differences between mean shifts were 0.32 V off, where 0.25 was allowed and predicting no change gives 0.44. That supports a large change's direction, and not its size. The other quantities are unchecked. No measured shift was compared for Pr. No measured shift was compared for Tb.", "limits": "There is no silicon channel, gate metal or fixed charge, and the layer was put at the interface by hand. The potentials have no explicit long-range electrostatics. PET-MAD's energies favour large dipoles more than r²SCAN's do, so it probably exaggerates differences between layers. The slab's free faces can set its gap. The melt's height is fixed by an assumed volume for each oxide, which the added thickness mostly repeats.", "note": "This is one small glass. Its step scatters from glass to glass by 0.6 to 1.2 V, depending on the layer, so only the mean of many is a prediction. A state's shares are as our DFT code divides it among the atoms, and another division would give other shares.", "caution": "Some of these results are doubtful; see the notes after them.", "zero_of_the_shifts": "The blank only adds HfO₂ to HfO₂, which should shift nothing, yet its vacuum step lies 0.26 ± 0.05 V from that of the stack with no layer, for an unknown cause. So the zero of these shifts is unsure by about that much, and those from the blank were mostly more negative than the measured ones.", "threshold_shift_of_all_cells_V": {"mean": -0.464, "standard_error": 0.074, "cells": 128, "mean_from_the_stack_with_no_layer": -0.199}, "r2SCAN": {"vacuum_step_hafnia_less_silica_eV": -1.42, "slab_gap_eV": 4.173, "highest_filled_state_shares": {"O": 0.95, "Si": 0.04, "Hf": 0.0, "Pr": 0.01, "Tb": 0.0}, "lowest_empty_state_shares": {"O": 0.49, "Si": 0.01, "Hf": 0.46, "Pr": 0.02, "Tb": 0.02}, "threshold_shift_V": 0.081, "largest_force_left_eV_per_angstrom": 0.097, "dopants": {"Pr": {"effective_coordination_number": 5.77, "oxygen_bond_angstrom": 2.432, "share_of_its_oxygens_on_Si": 0.62, "share_of_its_oxygens_on_Hf": 0.46}, "Tb": {"effective_coordination_number": 5.07, "oxygen_bond_angstrom": 2.268, "share_of_its_oxygens_on_Si": 0.5, "share_of_its_oxygens_on_Hf": 0.5}}, "Si_O_Si_bridges": 41, "oxygens_on_one_Si": 14, "O_O_bonds": 0}, "structure_from_the_learned_potentials": {"cell_angstrom": [10.5, 10.5, 30.0], "elements": "O Si O O O O Si O O O Si O O O Si O O Si O Si O Si O O O Si O Si Si O Si Si O O O O Si O O O O O Si O O O O O Si Si Si Si O O O O O O O O Si O O Si Si Si O O Si O Si O Hf O O O Hf Hf Hf O O O Hf Hf O O O Hf Hf O O Hf O O O O Hf O O Hf Hf Hf O O O O O O Hf O Hf O O O O O Hf O Hf Hf O Hf O Hf O O O O O O Hf O Hf O O O O O Hf Hf O O O O Pr Tb O O Tb Pr O O Tb O O O O O O O O Tb Tb Tb", "tags": "10101111011001011011101010001011110111000010000100101010010000010110110022222221112212211212111112211222112221112121212121212121221122121211121111111111111111111111", "positions_angstrom": [[5.236, 4.871, 14.734], [9.276, 6.598, 9.12], [2.068, 10.019, 11.116], [2.996, 5.014, 5.403], [8.92, 10.445, 10.754], [9.17, 9.228, 13.771], [8.355, 5.485, 12.089], [9.921, 1.604, 12.977], [1.563, 6.036, 7.134], [8.545, 6.052, 10.552], [9.934, 2.843, 11.924], [9.256, 2.443, 7.687], [2.486, 1.594, 9.127], [6.587, 8.536, 13.174], [8.118, 1.306, 7.576], [7.772, 7.69, 15.368], [3.125, 7.343, 10.614], [5.619, 5.34, 8.674], [4.121, 1.149, 11.137], [3.061, 0.47, 10.158], [4.995, 3.079, 12.64], [3.418, 9.474, 7.657], [1.376, 8.161, 12.588], [8.483, 7.932, 8.601], [5.317, 0.492, 13.392], [4.455, 5.193, 6.106], [5.246, 6.572, 5.743], [1.819, 4.564, 6.47], [7.584, 4.129, 17.265], [4.248, 5.209, 7.764], [5.297, 1.576, 12.142], [1.266, 4.212, 10.345], [9.395, 4.255, 12.637], [8.895, 2.574, 10.713], [0.328, 7.123, 9.066], [4.006, 8.864, 12.563], [8.051, 8.073, 13.828], [2.812, 4.585, 10.08], [0.644, 3.569, 8.974], [4.739, 2.2, 7.82], [10.146, 8.079, 6.692], [4.772, 8.794, 7.081], [5.206, 9.348, 13.523], [6.522, 4.073, 8.155], [7.016, 1.912, 6.542], [3.622, 9.763, 9.26], [6.17, 6.789, 8.202], [6.929, 4.881, 12.597], [5.922, 2.996, 7.064], [5.887, 7.631, 6.828], [7.987, 1.219, 10.474], [8.675, 8.676, 7.176], [6.742, 1.36, 11.493], [8.685, 10.321, 7.225], [0.98, 2.972, 11.438], [0.257, 4.085, 6.367], [2.465, 3.141, 6.991], [8.707, 6.781, 13.023], [2.119, 8.528, 7.51], [7.323, 1.287, 8.991], [10.026, 3.853, 7.82], [3.101, 0.407, 6.924], [5.366, 3.873, 5.804], [2.681, 8.485, 11.688], [0.922, 7.451, 7.573], [5.999, 3.962, 13.624], [6.577, 5.43, 17.523], [9.201, 5.213, 8.221], [3.628, 5.754, 10.907], [5.134, 5.509, 10.228], [3.167, 1.871, 7.672], [7.318, 8.254, 6.338], [9.782, 2.4, 23.068], [8.427, 9.404, 24.528], [3.176, 5.9, 24.538], [8.427, 5.9, 24.53], [9.795, 5.899, 23.061], [7.125, 4.148, 24.167], [9.795, 9.401, 23.059], [9.648, 5.822, 20.935], [4.416, 9.538, 20.784], [1.85, 9.444, 20.826], [1.88, 7.65, 24.168], [7.132, 7.651, 24.159], [6.713, 8.877, 17.537], [8.368, 0.664, 22.578], [5.977, 2.402, 24.596], [0.209, 4.144, 16.615], [8.638, 7.594, 20.404], [3.119, 4.143, 22.587], [4.814, 7.625, 18.95], [1.872, 0.652, 24.175], [8.752, 4.104, 18.438], [9.768, 9.368, 20.938], [7.194, 6.2, 20.254], [7.33, 9.158, 20.311], [5.785, 9.58, 19.123], [0.724, 2.4, 24.597], [5.648, 4.148, 22.783], [5.444, 2.339, 19.026], [2.236, 4.0, 19.311], [4.542, 5.901, 23.065], [0.399, 4.148, 22.785], [5.987, 5.906, 24.588], [3.167, 6.454, 16.445], [9.21, 2.414, 20.854], [3.131, 7.652, 22.584], [5.646, 0.654, 22.783], [4.53, 2.402, 23.074], [1.024, 5.248, 18.277], [2.642, 0.851, 20.568], [4.083, 5.968, 20.834], [5.988, 9.399, 24.589], [6.774, 0.997, 19.674], [5.657, 7.652, 22.771], [1.575, 4.169, 15.12], [7.125, 0.653, 24.166], [6.459, 3.839, 19.989], [4.542, 9.402, 23.067], [0.597, 9.332, 19.156], [3.168, 2.403, 24.556], [3.263, 7.888, 20.472], [8.369, 4.141, 22.579], [8.416, 4.254, 20.434], [0.735, 5.904, 24.592], [1.89, 7.619, 19.075], [3.176, 9.403, 24.539], [4.266, 2.068, 20.646], [0.398, 0.655, 22.784], [3.117, 0.664, 22.588], [5.502, 5.656, 19.403], [4.166, 4.147, 18.589], [1.874, 4.148, 24.174], [8.419, 2.402, 24.547], [0.813, 9.048, 16.974], [0.409, 7.651, 22.775], [9.532, 0.127, 18.665], [8.382, 7.653, 22.574], [8.558, 0.521, 20.367], [1.41, 7.036, 17.14], [2.002, 0.32, 18.712], [0.734, 9.398, 24.59], [3.667, 1.916, 15.789], [7.822, 0.418, 15.833], [5.563, 7.226, 16.183], [3.539, 4.093, 15.985], [1.935, 3.058, 17.63], [4.923, 9.261, 15.114], [5.668, 0.972, 15.822], [1.164, 5.818, 13.332], [0.638, 5.456, 11.128], [4.88, 0.604, 18.024], [1.849, 1.054, 16.694], [6.743, 2.729, 14.394], [9.594, 7.882, 18.677], [1.589, 2.528, 20.399], [8.621, 4.07, 15.991], [0.03, 2.104, 16.13], [0.158, 6.134, 15.917], [3.32, 5.61, 12.482], [6.535, 2.847, 17.276], [8.764, 9.204, 16.8], [10.376, 9.981, 12.199], [8.763, 2.037, 14.87]]}, "structure_after_r2SCAN": {"cell_angstrom": [10.5, 10.5, 30.0], "elements": "O Si O O O O Si O O O Si O O O Si O O Si O Si O Si O O O Si O Si Si O Si Si O O O O Si O O O O O Si O O O O O Si Si Si Si O O O O O O O O Si O O Si Si Si O O Si O Si O Hf O O O Hf Hf Hf O O O Hf Hf O O O Hf Hf O O Hf O O O O Hf O O Hf Hf Hf O O O O O O Hf O Hf O O O O O Hf O Hf Hf O Hf O Hf O O O O O O Hf O Hf O O O O O Hf Hf O O O O Pr Tb O O Tb Pr O O Tb O O O O O O O O Tb Tb Tb", "tags": "10101111011001011011101010001011110111000010000100101010010000010110110022222221112212211212111112211222112221112121212121212121221122121211121111111111111111111111", "positions_angstrom": [[5.411, 4.983, 14.629], [9.276, 6.598, 9.12], [2.16, 10.06, 11.157], [2.996, 5.014, 5.403], [8.892, 10.392, 10.754], [9.341, 9.142, 13.796], [8.453, 5.44, 12.021], [10.065, 1.563, 12.891], [1.563, 6.036, 7.134], [8.534, 6.051, 10.508], [10.059, 2.81, 11.846], [9.256, 2.443, 7.687], [2.486, 1.594, 9.127], [6.768, 8.572, 13.011], [8.118, 1.306, 7.576], [7.845, 7.619, 15.232], [3.16, 7.37, 10.572], [5.619, 5.34, 8.674], [4.23, 1.191, 11.047], [3.113, 0.495, 10.151], [5.028, 3.132, 12.602], [3.418, 9.474, 7.657], [1.498, 8.181, 12.599], [8.483, 7.932, 8.601], [5.429, 0.501, 13.271], [4.455, 5.193, 6.106], [5.246, 6.572, 5.743], [1.819, 4.564, 6.47], [7.831, 4.256, 17.041], [4.248, 5.209, 7.764], [5.374, 1.643, 12.081], [1.294, 4.246, 10.31], [9.453, 4.179, 12.584], [9.054, 2.51, 10.62], [0.328, 7.123, 9.066], [4.153, 8.85, 12.48], [8.171, 8.024, 13.722], [2.822, 4.651, 10.028], [0.644, 3.569, 8.974], [4.739, 2.2, 7.82], [10.146, 8.079, 6.692], [4.772, 8.794, 7.081], [5.374, 9.356, 13.397], [6.522, 4.073, 8.155], [7.016, 1.912, 6.542], [3.622, 9.763, 9.26], [6.17, 6.789, 8.202], [7.013, 4.876, 12.483], [5.922, 2.996, 7.064], [5.887, 7.631, 6.828], [8.044, 1.22, 10.448], [8.675, 8.676, 7.176], [6.843, 1.526, 11.473], [8.685, 10.321, 7.225], [1.102, 2.997, 11.403], [0.257, 4.085, 6.367], [2.465, 3.141, 6.991], [8.858, 6.74, 12.932], [2.119, 8.528, 7.51], [7.323, 1.287, 8.991], [10.026, 3.853, 7.82], [3.101, 0.407, 6.924], [5.366, 3.873, 5.804], [2.782, 8.504, 11.677], [0.922, 7.451, 7.573], [6.093, 4.005, 13.538], [6.828, 5.53, 17.344], [9.201, 5.213, 8.221], [3.65, 5.787, 10.883], [5.156, 5.514, 10.228], [3.167, 1.871, 7.672], [7.318, 8.254, 6.338], [10.135, 2.5, 22.812], [8.78, 9.504, 24.273], [3.529, 6.0, 24.283], [8.78, 5.999, 24.274], [10.148, 5.998, 22.806], [7.478, 4.247, 23.912], [10.148, 9.501, 22.804], [9.993, 5.923, 20.68], [4.749, 9.619, 20.544], [2.194, 9.555, 20.588], [2.233, 7.749, 23.913], [7.485, 7.75, 23.904], [6.979, 8.975, 17.333], [8.721, 0.764, 22.323], [6.33, 2.502, 24.341], [0.363, 4.263, 16.484], [8.973, 7.688, 20.152], [3.472, 4.242, 22.332], [5.113, 7.688, 18.698], [2.225, 0.752, 23.92], [9.058, 4.238, 18.17], [10.117, 9.464, 20.682], [7.527, 6.298, 20.02], [7.671, 9.26, 20.099], [6.126, 9.695, 18.922], [1.078, 2.5, 24.342], [6.0, 4.247, 22.528], [5.76, 2.438, 18.817], [2.512, 4.11, 19.077], [4.896, 6.0, 22.81], [0.752, 4.247, 22.53], [6.34, 6.005, 24.332], [3.331, 6.527, 16.243], [9.545, 2.522, 20.584], [3.484, 7.752, 22.328], [5.999, 0.754, 22.528], [4.883, 2.501, 22.819], [1.251, 5.365, 18.1], [3.019, 0.942, 20.316], [4.398, 6.069, 20.612], [6.341, 9.498, 24.334], [7.104, 1.086, 19.425], [6.01, 7.751, 22.516], [1.686, 4.239, 14.939], [7.478, 0.753, 23.911], [6.799, 3.93, 19.772], [4.895, 9.502, 22.812], [0.91, 9.456, 18.928], [3.521, 2.503, 24.301], [3.579, 7.983, 20.222], [8.722, 4.241, 22.324], [8.752, 4.36, 20.193], [1.088, 6.003, 24.337], [2.196, 7.743, 18.839], [3.529, 9.503, 24.284], [4.643, 2.166, 20.47], [0.752, 0.754, 22.529], [3.47, 0.764, 22.333], [5.818, 5.723, 19.221], [4.447, 4.223, 18.381], [2.227, 4.247, 23.919], [8.772, 2.502, 24.292], [1.097, 9.177, 16.72], [0.762, 7.75, 22.52], [9.835, 0.223, 18.413], [8.735, 7.752, 22.319], [8.887, 0.623, 20.108], [1.605, 7.151, 16.95], [2.263, 0.455, 18.492], [1.088, 9.497, 24.335], [3.836, 1.971, 15.583], [8.024, 0.471, 15.637], [5.679, 7.287, 16.126], [3.671, 4.156, 15.77], [2.151, 3.175, 17.417], [5.128, 9.274, 14.988], [5.843, 0.991, 15.658], [1.175, 5.877, 13.288], [0.593, 5.458, 11.073], [5.133, 0.711, 17.874], [1.992, 1.137, 16.466], [6.822, 2.759, 14.292], [9.923, 7.961, 18.422], [1.963, 2.622, 20.19], [8.813, 4.236, 15.738], [0.158, 2.237, 16.024], [0.324, 6.258, 15.747], [3.336, 5.637, 12.448], [6.851, 2.936, 17.088], [9.013, 9.221, 16.487], [10.44, 9.956, 12.14], [8.902, 2.16, 14.74]]}, "notes_on_the_results": {"known_limit": "Where our DFT code holds a lanthanide's 4f shell in the core, it uses pslibrary's PAW files with an added f projector. That projector was set by agreement with VASP, so a repeat in VASP isn't wholly independent. "}, "run_times": ["melt and quench of 2 cells with the learned potential PET-MAD, 64 runs (164 atoms): 2,642 to 5,636 s each on 4 vCPUs (AMD EPYC, Intel Xeon).", "r²SCAN relaxation in our DFT code, 128 runs (164 atoms): 145 to 1,518 s each on 16 vCPUs (AMD EPYC, Intel Xeon).", "HSE06 single point in our DFT code, 4 runs (164 atoms): 459 to 726 s each on 16 vCPUs (AMD EPYC)."]}